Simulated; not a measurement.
{"formula": "Sr2Pd4Zn3In", "space_group": "P-4m2", "property": "optical response and colour of a metal", "method": {"name": "r²SCAN", "program": "dft", "known_error": "In our tests on 21 metals, its reflectance near 633 nm missed the measured one by 4 percentage points in the median, but by 19 to 28 in copper, TiN and AuAl₂, and in an earlier test by 38 in VN."}, "notes": ["The spectrum is that of independent particles, without local fields or spin–orbit coupling. The free electrons' damping isn't calculated, but taken as 0.1 eV. The transitions between bands are smeared by 0.1 eV, and their lifetimes, which would smooth peaks and dips, are left out.", "A reflectance is a flat surface's at normal incidence, and the colour is that of its mirror reflection in daylight. They and ε are means over polarisations. The film is free-standing and has that mean ε, and the sunlight is AM1.5G. The sphere is far smaller than the wavelength, and a value for a range is a mean over photon energy.", "The lowest plasmon is taken as the first energy at which ε₁ rises through zero with an ε₂ under 2, or under 5 if that zero is sharp. The strongest peak of energy loss can lie far higher. Over 8 eV ε₁ often grazes zero, so the plasmon can be many eV wide, and another zero could have counted. Its energy hasn't been tested against measurement."], "values": {"unscreened_plasma_energy_of_free_electrons_eV": 4.51, "least_unscreened_plasma_energy_over_polarisations_eV": 3.93, "polarisation_of_plasmon_and_onset": "across c", "lowest_plasmon_eV": 9.86, "interband_onset_eV": null, "reflectance_percent": {"450 nm": 51, "550 nm": 67, "633 nm": 71, "650 nm": 70}, "permittivity_at_633_nm": {"ε1": -12, "ε2": 12}, "interband_ε2": {"0.5 eV": 92, "0.75 eV": 58, "1 eV": 39, "1.25 eV": 24, "1.5 eV": 17, "2 eV": 11, "3 eV": 7.0, "5 eV": 4.1}, "plasmonic_quality_−ε1/ε2_at_633_nm": 0.99, "colour_CIELAB": {"L*": 86, "a*": -3, "b*": 13, "C*": 13}, "sunlight_absorbed_by_an_opaque_piece_percent": 30, "daylight_through_a_10_nm_film_percent": 38, "width_of_hyperbolic_range_eV": 0.0, "absorption_of_a_small_sphere_in_water_um2_per_um3": {"400 to 700 nm": 30, "700 to 1350 nm": 4.5}, "mean_interband_ε2_from_800_to_2500_nm": 42}, "structure": {"cell": {"a": 4.353, "c": 10.79}, "sites": [["Sr", "2g", 0, 0.5, 0.2364], ["Pd", "1a", 0, 0, 0], ["Pd", "1b", 0.5, 0.5, 0], ["Pd", "2g", 0, 0.5, 0.6428], ["Zn", "1c", 0.5, 0.5, 0.5], ["Zn", "2g", 0, 0.5, 0.8778], ["In", "1d", 0, 0, 0.5]], "relaxed_in": "r²SCAN", "starting_structure": "a calculated one from the Alexandria database"}, "ground_state": {"method": "r²SCAN", "program": "dft", "energy_above_hull_meV_per_atom": 44, "magnetic_order": "none"}, "notes_on_the_results": {"notes": ["The free electrons' plasma energy is 4.51 eV (4.8 across c and 3.9 along c). The plasmon is given for light polarised across c, where the crystal conducts best. That polarisation's ε₁ first rises through zero at 6.15 eV, but with an ε₂ of 2.2 that is too damped to count as a plasmon. With such a loss a zero counts only if its width is under a fifth of its energy, and this one's width is 2.27 eV. The lowest zero that is sharp, or has little loss, is the plasmon at 9.86 eV.", "For light polarised across c, the ε₂ of the transitions between bands is already over 1 at 0.3 eV, the lowest energy that is looked at, so no onset is given. A clear window, in which it stays under 1 just above the plasmon, is looked for only where the plasmon lies under 5 eV.", "At 633 nm, by axis, ε is −11 + 14i across c and −15 + 9.2i along c. Depending on the polarisation, it reflects 67% across c and 78% along c, a contrast of 11 points.", "The absorption of a small sphere of it in water has no strong, clear peak between 0.5 and 5 eV, but rises to 93 μm² per μm³ by 5 eV. The sphere's plasmon needs ε₁ near −3.5 and a small ε₂.", "From 6.16 eV to 6.71 eV, ε₁ is negative for one polarisation and positive for another, and that is the widest of several such stretches. But to count as hyperbolic it has to be larger in size than ε₂ in both, and no such range is 0.05 eV wide. Within that stretch it comes nearest at 6.45 eV, where ε is 0.46 + 2.4i across c and −0.40 + 2.1i along c."]}, "run_times": {"this_property": ["r²SCAN single point with independent-particle optics (10 atoms, 294 k-points, 147-point k-mesh for the optics, 162 bands, k·p interpolation between the k-points): 2.1 min on 4 vCPUs (Intel Xeon)."]}}